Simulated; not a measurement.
{"material": "amorphous As₄₄Ga₂₀Se₃₆", "nominal_atomic_percent": {"As": 44.0, "Ga": 20.0, "Se": 36.0}, "how_its_cells_were_made": "A learned potential (a NEP) cooled 6 melts of about 100 atoms (starting temperature 1200 K) at 0.7 K/ps, under 0.3 GPa, and another, PET-MAD, annealed them. VASP, in r²SCAN+rVV10 without spin, then relaxed each glass's atoms and volume at 0 K. The melts were cooled under a load, which was chosen to bring six trial glasses near their measured densities. So fast a quench leaves more disorder than a real glass has, and the composition may really crystallise or unmix.", "cell": "Number 2 of 6. One cell's values scatter about the glass's.", "atoms_in_the_cell": {"As": 44, "Ga": 20, "Se": 36}, "structure": {"method": "A learned potential's quench, last relaxed in r²SCAN+rVV10 by our DFT code.", "cubic_cell_side_angstrom": 13.963, "positions_angstrom": {"As": [[11.63, 4.96, 1.15], [12.48, 12.81, 1.97], [0.57, 12.33, 3.21], [13.86, 13.48, 8.7], [11.51, 12.88, 9.42], [5.82, 8.14, 9.58], [4.07, 5.03, 1.88], [13.38, 8.32, 1.05], [6.0, 0.56, 6.41], [1.29, 11.42, 9.23], [5.56, 6.62, 5.15], [7.24, 10.5, 7.24], [9.67, 7.95, 13.53], [3.4, 5.98, 4.1], [11.88, 6.91, 13.64], [4.11, 12.05, 4.37], [0.4, 0.36, 10.97], [8.47, 5.97, 12.82], [7.87, 12.02, 3.7], [7.84, 12.22, 8.93], [4.73, 13.87, 8.46], [1.31, 12.09, 11.61], [5.15, 13.71, 0.82], [2.14, 13.37, 1.65], [6.56, 2.96, 0.19], [2.11, 1.93, 1.93], [5.53, 11.93, 9.71], [7.62, 0.6, 3.3], [10.7, 6.41, 2.87], [13.01, 7.32, 3.33], [0.91, 0.85, 0.07], [7.48, 0.71, 0.82], [12.75, 1.22, 1.35], [12.93, 11.17, 12.11], [12.11, 13.53, 11.78], [4.99, 10.02, 8.21], [12.32, 10.56, 9.74], [12.32, 6.62, 10.92], [4.34, 6.99, 7.29], [9.58, 4.1, 0.1], [8.94, 7.94, 1.91], [4.08, 0.61, 4.74], [4.26, 1.95, 13.92], [6.27, 12.18, 5.63]], "Ga": [[0.36, 0.27, 4.7], [8.7, 10.7, 10.64], [2.89, 8.17, 0.58], [3.95, 4.59, 7.48], [10.11, 5.46, 11.06], [12.96, 4.27, 11.25], [4.97, 9.11, 2.52], [3.81, 7.53, 10.94], [11.29, 13.37, 4.06], [1.14, 6.38, 8.54], [9.92, 5.79, 5.14], [2.63, 4.12, 11.22], [10.56, 9.52, 4.57], [7.64, 13.44, 12.4], [2.54, 12.89, 7.7], [11.62, 4.52, 8.09], [5.57, 1.65, 10.07], [9.87, 2.52, 5.58], [5.54, 10.29, 13.07], [8.07, 3.52, 7.76]], "Se": [[6.02, 8.92, 4.62], [1.5, 7.63, 10.49], [7.72, 1.4, 11.05], [1.08, 6.66, 0.48], [5.09, 7.07, 1.05], [9.32, 11.86, 12.66], [12.91, 9.22, 4.78], [9.23, 1.46, 7.58], [3.54, 3.85, 5.21], [10.34, 9.22, 9.81], [11.71, 4.14, 5.68], [6.04, 3.71, 2.42], [9.37, 5.34, 8.71], [13.93, 2.26, 3.23], [5.89, 3.74, 8.84], [12.54, 2.79, 9.39], [3.64, 1.72, 11.55], [8.05, 4.19, 5.34], [0.79, 3.75, 12.68], [7.02, 9.1, 11.55], [1.99, 4.03, 8.82], [9.72, 11.92, 5.27], [12.38, 0.14, 6.02], [4.46, 5.42, 11.9], [2.09, 7.46, 6.62], [2.67, 9.64, 2.41], [10.17, 9.94, 2.24], [2.2, 0.95, 6.22], [9.91, 1.41, 3.39], [3.38, 9.44, 12.52], [9.4, 7.94, 5.96], [2.63, 11.2, 5.96], [10.73, 3.21, 12.09], [5.27, 12.71, 12.52], [6.55, 10.37, 1.22], [12.7, 6.66, 8.32]]}}, "density": {"method": "The volume that VASP's r²SCAN+rVV10 gave after the learned potential's quench.", "known_error": "It was about 4% under the measured density in 32 chalcogenide glasses and films.", "g_per_cm3": 4.6}, "thermal_conductivity": {"method": "Calculated by the harmonic theory of Allen and Feldman, in r²SCAN+rVV10 without spin, by our plane-wave PAW DFT code. That relaxed the cell's atoms again at its volume, to 0.003 eV/Å, and found its force constants by perturbation theory, at 420 eV and Γ. They were interpolated to 4×4×4 wavevectors, with the long-ranged forces of the Born charges. A mode's diffusivity sums its couplings to the others by the heat flux, and we gave that sum's delta function a Gaussian's standard deviation of 0.49 meV, which is four spacings of the lower half of the modes. The modes have Bose–Einstein statistics, and the structure is frozen at every temperature. Anharmonicity, the long free paths of sound waves, any electrons' heat and a film's interfaces are left out.", "known_error": "It usually reads low, and it failed its check on changes. For about 35 chalcogenide glasses and films at room temperature, it gave a median of about 0.75 of the measured value, and 0.6 to 1.15 for eight in ten. Most bulk selenides read about 0.7, as did Ge₂Sb₂Te₅, the best-measured film, while one laboratory's films and two Te-rich glasses mostly read high. It followed the changes among bulk Ge–Ga–Se glasses, but among like tellurides it did worse than assuming none. Other temperatures are unchecked, and many such glasses soften or crystallise below 600 K.", "at_300_k_w_per_m_k": 0.16, "along_x_y_and_z_at_300_k_w_per_m_k": [0.158, 0.133, 0.189], "by_temperature_w_per_m_k": {"100 K": 0.139, "150 K": 0.151, "200 K": 0.156, "250 K": 0.159, "300 K": 0.16, "400 K": 0.162, "500 K": 0.162, "600 K": 0.163}}, "dielectric_response": {"method": "Perturbation theory in r²SCAN+rVV10 by our DFT code, on one shifted k-point, with the ions' part from the harmonic modes at Γ. One soft mode can dominate that part in a cell.", "known_error": "These weren't checked against measurements, and defect levels in a quenched cell's gap can inflate them. In 99 chalcogenide cells the electronic constant was a median 6% above that of a method in VASP, and the static one 9%. In this cell, the program warned that the k-points may be too few for this response.", "electronic_dielectric_constant": 9.15, "static_dielectric_constant": 13.2, "mean_born_charges_e": {"As": 0.26, "Ga": 2.44, "Se": -1.67}}, "run_times": ["r²SCAN+rVV10 relaxation, perturbation theory with a field and Allen–Feldman sums in our DFT code (100 atoms): 3,486 s on 16 vCPUs (AMD EPYC)."]}